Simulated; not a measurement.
{"formula": "CaNi2Cu4", "space_group": "I4/mmm", "property": "electric field gradients and quadrupole couplings", "method": {"name": "r²SCAN", "program": "our DFT code", "known_error": "In our tests on 74 crystals, 83 quadrupole couplings of various elements lay typically 10% from the measured ones, and within 25% four times in five, though small ones can be far off."}, "notes": ["The gradients are for atoms at rest. Vzz is the tensor's principal value of largest size. A coupling is the size of eQVzz/h, for the isotope's tabulated quadrupole moment Q (Stone, IAEA, INDC(NDS)-0833, 2021).", "The gradient at Ni is less sure than the known error says. In our repeats of gradients over 0.3 × 10²¹ V/m² that passed our other checks, our DFT code's and VASP's sizes differed by over a quarter at 17 of 48 sites of Ni and 12 of 44 of Ir, against 4% of all others."], "caution": "Some of these results are doubtful; see the notes after them.", "structure": {"cell": {"a": 6.218, "c": 4.806}, "sites": [["Ca", "2a", 0, 0, 0], ["Ni", "4d", 0, 0.5, 0.25], ["Cu", "8h", 0.3044, 0.3044, 0]], "relaxed_in": "r²SCAN", "starting_structure": "a calculated one from the Alexandria database"}, "values": {"sites": {"Ca": {"Vzz_1e21_V_per_m2": -0.06, "asymmetry": 0.0, "isotope": "43Ca", "quadrupole_coupling_size_MHz": 0.055, "highest_NQR_line_MHz": 0.012}, "Ni": {"Vzz_1e21_V_per_m2": -0.17, "asymmetry": 0.0, "isotope": "61Ni", "quadrupole_coupling_size_MHz": 0.681, "highest_NQR_line_MHz": 0.34}, "Cu": {"Vzz_1e21_V_per_m2": 4.5, "asymmetry": 0.93, "Vzz_axis": "at right angles to c (towards a neighbouring Ca)", "isotope": "63Cu", "quadrupole_coupling_size_MHz": 23.9, "highest_NQR_line_MHz": 13.6}}}, "ground_state": {"method": "r²SCAN", "program": "our DFT code", "energy_above_hull_meV_per_atom": 77, "magnetic_order": "none"}, "notes_on_the_results": {"notes": ["By Löwdin's projections, Cu's d orbitals hold 9.77 electrons, and dxy + dx²−y² − (dxz + dyz)/2 − dz² is −0.02, with z along the axis of Vzz. These counts move charge from anions to cations, so they compare only between sites with like neighbours, and to about 0.03 electron. A positive imbalance makes Vzz more positive, but uneven p orbitals, which aren't counted, often outweigh it.", "At Ca and Ni, a coarser mesh of k-points may change the gradient by up to a quarter, or by 0.04 × 10²¹ V/m² where it is small.", "Where the asymmetry is near 1, Vzz's sign and axis say little."]}, "run_times": {"this_property": ["Our DFT code, r²SCAN single point with electric field gradients (7 atoms, 17×17×17 k-mesh): 22 s on 16 vCPUs (AMD EPYC).", "Our DFT code, r²SCAN single point with electric field gradients (7 atoms, 13×13×13 k-mesh): 30 s on 4 vCPUs (AMD EPYC).", "Our DFT code, r²SCAN single point (7 atoms, 11×11×11 k-mesh): 26 s on 4 vCPUs (AMD EPYC).", "Together these used 9.6 vCPU-minutes."]}}